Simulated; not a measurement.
{"formula": "CuRh2S3Se", "space_group": "Fd-3m", "property": "random alloy", "of": {"alloy": "CuRh2(S1-xSex)4", "x": 0.25}, "method": {"name": "r²SCAN on a special quasirandom cell of 56 atoms, at 0 K and without the entropy of mixing", "program": "The DFT code, and icet 4.0 for the arrangement", "known_error": "We have no test on such alloys, and in our tests on eight alloys of two metals, the mixing energy missed the measured or fitted one by 17 meV per atom on average, and by 48 in Cu–Au."}, "notes": ["Neither end member was found to have moments, and the cell was calculated without spin.", "The distances are means over each shared site's 4 nearest atoms.", "The formation energy is relative to fcc Cu, fcc Rh, orthorhombic S₈ and trigonal Se."], "values": {"mixing_energy_meV_per_atom": 8.4, "interaction_parameter_eV_per_shared_site": 0.079, "formation_energy_eV_per_atom": -0.545, "density_g_per_cm3": 6.04, "volume_Å3_per_atom": 17.47, "volume_above_vegards_law_percent": -0.1, "mean_nearest_neighbour_distances_Å": {"Cu–S": 2.28, "Cu–Se": 2.39, "Rh–S": 2.38, "Rh–Se": 2.47}}, "structure": {"origin_choice": 2, "cell": {"a": 9.927}, "sites": [["Cu", "8a", 0.125, 0.125, 0.125], ["Rh", "16d", 0.5, 0.5, 0.5], [{"S": 0.75, "Se": 0.25}, "32e", 0.2588, 0.2588, 0.2588]], "relaxed_in": "r²SCAN", "starting_structure": "one between the relaxed CuRh2S4 and CuRh2Se4, both begun in the structure of CuRh2S4, which is a measured one from the Crystallography Open Database"}, "ground_state": {"method": "r²SCAN", "program": "dft", "energy_above_hull_meV_per_atom": 8}, "notes_on_the_results": {"notes": ["The mixing energy takes the end members on the cell's own k-points, and would be 8.6 meV per atom with them on their usual meshes. In our tests on small cells of metals, the k-points left errors of up to 4 meV per atom in the mixing energy.", "The structure is the supercell's average, in CuRh2S4's symmetry, and the atoms lie up to 0.23 Å from its sites. A learned potential took the relaxation's first steps, and DFT finished it."]}, "run_times": {"this_property": ["r²SCAN single point, 7 runs (14 atoms): from 4 s (5×5×5 k-mesh, light settings) to 17 s (5×5×5 k-mesh, spin-polarised, light settings) on 4 vCPUs, summing to 80 s.", "r²SCAN single point, 2 runs (spin-polarised, light settings): 7 s (14 atoms, 5×5×5 k-mesh) and 16 s (28 atoms, 108 k-points) on 16 vCPUs (Intel Xeon).", "r²SCAN single point (28 atoms, 108 k-points, spin-polarised, light settings): 3 s on one H100 GPU.", "r²SCAN relaxation (14 atoms, 6×6×6 k-mesh, 4 steps): 22 s on 4 vCPUs (Intel Xeon Platinum 8259CL).", "r²SCAN single point with band energies (14 atoms, 6×6×6 k-mesh, bands at 45 k-points): 16 s on 4 vCPUs (Intel Xeon 6975P-C).", "The learned potential PET-MAD, first guess at the structure, which DFT may not use (14 atoms): 12 s on 4 vCPUs (AMD EPYC).", "r²SCAN single point, 8 runs (14 atoms): from 9 s (5×5×5 k-mesh, light settings) to 65 s (400 k-points) on 4 vCPUs (AMD EPYC), summing to 3.0 min.", "r²SCAN single point, 4 runs: from 11 s (14 atoms, 5×5×5 k-mesh, spin-polarised, light settings) to 3.1 min (56 atoms, 100 k-points) on 16 vCPUs (AMD EPYC), summing to 4.4 min.", "r²SCAN relaxation (14 atoms, 5×5×5 k-mesh, 4 steps): 18 s on 4 vCPUs (AMD EPYC).", "r²SCAN relaxation (56 atoms, 48 k-points, 5 steps): 1.9 min on 16 vCPUs (AMD EPYC).", "r²SCAN single point with band energies (14 atoms, 6×6×6 k-mesh, bands at 47 k-points): 11 s on 16 vCPUs (AMD EPYC).", "The learned potential PET-MAD, relaxations of the shaken end members, with the choice of their supercell, 2 runs: 32 s (56 atoms) and 51 s (112 atoms) on 4 vCPUs (AMD EPYC).", "HSE06 single point with band energies, 2 runs (14 atoms, 4×4×4 k-mesh, bands at 7 k-points): 28 to 51 s each on 16 vCPUs (AMD EPYC).", "icet and the learned potential PET-MAD, search for a special quasirandom structure, and its relaxation to start DFT from (56 atoms): 40 s on 4 vCPUs (AMD EPYC).", "Together these used 2.7 vCPU-hours and 3 s of an H100.", "Its runs, timed or not, include those on its pure end members."]}}